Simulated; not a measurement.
{"formula": "Bi2SnO5", "space_group": "Pnma", "property": "band gap", "method": {"name": "HSE06, without phonons or spin–orbit coupling, but for the values that name the coupling", "program": "dft", "known_error": "In our tests on 56 compounds of Tl, Pb or Bi, HSE06 without spin–orbit coupling missed the measured gap by 0.5 eV on average, and was usually too wide."}, "notes": ["HSE06's band edges were sought on its k-mesh, at points where the ground state's bands lie at or near their edges, and where its own levels pointed to a narrower gap. So a place that symmetry doesn't fix is usually taken from those bands, and is only rough.", "The change that spin–orbit coupling makes to the gap is from HSE06 made self-consistent with it.", "HSE06's band edges weren't searched for again with the coupling, so its gap with that may really be narrower.", "In our tests on 16 gaps under 4 eV, HSE06 with the coupling was 0.2 eV narrower than measured on average, and it can be 1 eV narrower in an ionic crystal.", "Coordinates of k are in the reciprocal axes of the conventional cell."], "caution": "The crystal's structure or ground state is in some doubt; see the notes after the results.", "structure": {"cell": {"a": 8.05, "b": 3.823, "c": 15.898}, "sites": [["Bi", "4c", 0.1333, 0.25, 0.079], ["Bi", "4c", 0.1758, 0.25, 0.7461], ["Sn", "4c", 0.0968, 0.25, 0.4261], ["O", "4c", 0.226, 0.25, 0.3159], ["O", "4c", 0.308, 0.25, 0.4972], ["O", "4c", 0.3749, 0.25, 0.1429], ["O", "4c", 0.3989, 0.25, 0.6717], ["O", "4c", 0.4351, 0.25, 0.9577]], "relaxed_in": "r²SCAN", "starting_structure": "a calculated one from the Alexandria database"}, "values": {"band_gap_eV": 2.55, "gap_type": "indirect", "valence_top_at": "near k = (0, 0.48, 0)", "conduction_bottom_at": "near k = (0.25, 0, 0)", "least_direct_gap_eV": 3.1, "least_direct_gap_at": "Γ", "band_gap_with_spin_orbit_eV": 2.28, "least_direct_gap_with_spin_orbit_eV": 2.84}, "ground_state": {"method": "r²SCAN", "program": "dft", "energy_above_hull_meV_per_atom": 87, "band_gap_eV": 1.86, "band_gap_with_spin_orbit_eV": 1.6, "magnetic_order": "none"}, "notes_on_the_results": {"notes": ["The remaining notes are on the crystal's structure and ground state.", "The ground state's band edges weren't searched for again with spin–orbit coupling, so its gap with that may be too wide."]}, "run_times": {"this_property": ["HSE06 single point with band energies (32 atoms, 24 k-points, bands at 6 k-points): 51 s on 32 vCPUs (AMD EPYC).", "HSE06 single point with band energies (32 atoms, 10 k-points, bands at 2 k-points): 32 s on 16 vCPUs (AMD EPYC).", "HSE06+SOC single point with band energies (32 atoms, 10 k-points, bands at 2 k-points): 11 min on 8 vCPUs (AMD EPYC).", "Together these used 2.0 vCPU-hours."]}}